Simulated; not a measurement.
{"formula": "Ca2LaPt9", "space_group": "R-3m", "property": "plasma frequency and Fermi velocity", "method": {"name": "r²SCAN", "program": "The DFT code and BoltzTraP2 26.3.1", "known_error": "In our tests on 28 metals, its plasma frequencies missed the measured ones by 13% in the median and were mostly too high, most of all in the magnets Fe and FeSn, at 1.7 and 2.6 times the measured."}, "notes": ["BoltzTraP2 interpolated the bands from 663 irreducible k-points. The sums over the Fermi surface are at 300 K, without spin–orbit coupling. The plasma frequency is Drude's, unscreened. All electrons are taken to have one mean free path λ, which isn't calculated. Correlations that make electrons heavier are left out."], "structure": {"cell": {"a": 5.4, "c": 26.542}, "sites": [["Ca", "6c", 0, 0, 0.1425], ["La", "3a", 0, 0, 0], ["Pt", "3b", 0, 0, 0.5], ["Pt", "6c", 0, 0, 0.3326], ["Pt", "18h", 0.1653, 0.8347, 0.2486]], "relaxed_in": "r²SCAN", "starting_structure": "a calculated one from the Open Quantum Materials Database"}, "values": {"plasma_frequency_eV": 3.48, "rms_fermi_velocity_1e5_m_per_s": 3.89, "resistivity_times_mean_free_path_1e-16_ohm_m2": 16.9, "lowest_plasma_frequency_eV": 2.71, "highest_plasma_frequency_eV": 3.81, "resistivity_times_mean_free_path_along_best_axis_1e-16_ohm_m2": 14.2, "resistivity_times_mean_free_path_along_worst_axis_1e-16_ohm_m2": 27.3}, "ground_state": {"method": "r²SCAN", "program": "dft", "energy_above_hull_meV_per_atom": 1, "magnetic_order": "none"}, "notes_on_the_results": {"notes": ["The plasma frequency is 3.81 eV in the ab plane and 2.71 along c, with a root mean square of 3.48. On their own k-mesh, these sums have 0.57 states per eV and atom at the Fermi level.", "The resistivity times λ is 14.2 × 10⁻¹⁶ Ω m² in the ab plane and 27.3 along c, with a harmonic mean of 16.9."]}, "run_times": {"this_property": ["r²SCAN single point with band energies (12 atoms, 242 k-points, bands at 48 k-points): 27 s on 4 vCPUs (AMD EPYC).", "r²SCAN single point with band energies, 6 runs (12 atoms, 242 k-points): from 13 s (bands at 98 k-points) to 45 s (bands at 663 k-points) on 16 vCPUs (AMD EPYC), summing to 2.7 min.", "BoltzTraP2, band interpolation and Boltzmann transport, 4 runs (12 atoms, 7 bands): from 3 s (48 irreducible k-points) to 5 s (663 irreducible k-points) on 4 vCPUs (AMD EPYC), summing to 14 s.", "Together these used 46 vCPU-minutes."]}}